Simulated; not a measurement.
{"formula": "V2O5", "space_group": "Pmmn", "property": "an insulator's quasiparticle gap, as photoemission measures it", "method": {"name": "G₀W₀, starting from the crystal as relaxed in r²SCAN+rVV10", "program": "dft", "settings": {"start": "r²SCAN"}, "as_run": ["G₀W₀ from r²SCAN, by the DFT code, on the structure that r²SCAN+rVV10 relaxed in the DFT code, with the screening's full dependence on frequency and without spin–orbit coupling or phonons."], "by_quantity": ["band gap, least direct gap: G₀W₀ from r²SCAN"], "in_general": "One step of many-body perturbation theory corrects a starting functional's band edges for screened exchange and correlation. Excitons, phonons and spin–orbit coupling, which usually lower absorption edges, are left out. Started from r²SCAN it averaged 0.1 eV above 24 simple solids' measured gaps, and started from HSE06 0.3, scattering by 0.2. Those tests extrapolated the basis, where this calculation takes the DFT code's correction for it, and their errors needn't hold where compact d or f levels form a band edge. The DFT code calculates the quasiparticle levels. Our own scripts extrapolate them in k-points, apply the DFT code's correction for the incomplete basis, interpolate the corrections onto the crystal's denser bands, and for heavy atoms may estimate spin–orbit coupling from its effect in r²SCAN."}, "notes": ["G₀W₀ from r²SCAN, by the DFT code, on the structure that r²SCAN+rVV10 relaxed in the DFT code, with the screening's full dependence on frequency and without spin–orbit coupling or phonons."], "caution": "Some of these results are doubtful; see the notes after them.", "structure": {"origin_choice": 2, "cell": {"a": 3.535, "b": 11.564, "c": 4.222}, "sites": [["V", "4e", 0.25, 0.1018, 0.1118], ["O", "2a", 0.25, 0.25, 1.0064], ["O", "4e", 0.25, 0.1032, 0.4852], ["O", "4e", 0.25, 0.5687, 0.9962]], "relaxed_in": "r²SCAN+rVV10", "starting_structure": "a measured one from the Crystallography Open Database"}, "values": {"band_gap_by_G₀W₀_from_r²SCAN_in_eV": 3.1, "least_direct_gap_by_G₀W₀_from_r²SCAN_in_eV": 3.45, "excess_of_the_least_direct_gap_over_the_band_gap_by_G₀W₀_from_r²SCAN_in_eV": 0.35}, "notes_on_the_results": {"notes": ["Band gap by G₀W₀: 3.10 eV, indirect, from the zone-boundary point k = (0.5, 0, 0.5) to Γ. The least direct gap is 3.45 eV, at the zone-boundary point k = (0, 0, 0.5). Here k is in the reciprocal axes of the conventional cell.", "In r²SCAN without rVV10, G₀W₀'s two edge states lie 2.06 eV apart. With bare exact exchange in place of r²SCAN's exchange and correlation they would lie 14.5 eV apart, so screening takes back 11.4 eV. The quasiparticles' weights Z are 0.71 at the top and 0.71 at the bottom.", "Convergence: 36 k-points, with the screening and the empty bands cut off at 100 eV, give an unconverged 3.37 eV between the final edge states. Extrapolating the mesh, from 16 and 36 points, changes that by −0.02 eV. The DFT code's own correction for the incomplete basis, taken from two further runs on that finer mesh, one without it and one with it and with the program's own choice of bands and screening cutoff, changes those states' separation by −0.24 eV. The numerical error is about ±0.25 eV, mostly from the basis. That error's share from the basis isn't measured for this crystal, but is taken as 40% of the correction, and at least 0.25 eV.", "The compact d levels of V converge very slowly with the basis in GW, so where they form a band edge, the gap rests on the DFT code's correction for that basis, and may be off by a few tenths of an eV. But its accuracy isn't established for V, where the error may be larger."], "on_the_method": {"caveats": ["The compact d levels of V converge very slowly with the basis in GW, so where they form a band edge, the gap rests on the DFT code's correction for that basis, and may be off by a few tenths of an eV. But its accuracy isn't established for V, where the error may be larger.", "The numerical error is about ±0.25 eV, mostly from the basis. That error's share from the basis isn't measured for this crystal, but is taken as 40% of the correction, and at least 0.25 eV."], "uncertainty_of_the_calculation": {"band gap": "0.25 eV"}}}, "run_times": {"this_calculation": ["G₀W₀@r²SCAN quasiparticle energies with their ground state, 2 runs (14 atoms, 448 bands, 100 eV screening cutoff): 29 s (16 k-points) and 72 s (36 k-points) on 4 vCPUs (AMD EPYC).", "G₀W₀@r²SCAN quasiparticle energies without the basis correction, with their ground state (14 atoms, 36 k-points, 448 bands, 100 eV screening cutoff): 3.1 min on 4 vCPUs (Intel Xeon).", "G₀W₀@r²SCAN quasiparticle energies with the basis correction, with their ground state (14 atoms, 36 k-points, 327 bands, 101 eV screening cutoff): 3.3 min on 4 vCPUs (Intel Xeon).", "r²SCAN+rVV10 single point with band energies (14 atoms, 48 k-points, bands at 16 k-points): 8 s on 4 vCPUs (AMD EPYC).", "Together these used 33 vCPU-minutes."]}}